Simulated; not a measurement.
{"formula": "K(NH3)2NH2", "space_group": "C222_1", "property": "Pockels effect", "method": {"name": "r²SCAN perturbation theory for χ⁽²⁾, the Raman tensors and the Born charges, and r²SCAN+rVV10 finite displacements for the vibrations at Γ, in a clamped cell at 0 K and at low optical frequency", "program": "The DFT code, with our own scripts for combining those by Veithen, Gonze and Ghosez's formula", "known_error": "The error of these figures isn't known, since our tests against measurement counted no such run."}, "notes": ["The groups that contain hydrogen are held in one orientation here. In a real crystal such groups often turn or are disordered, which can average their share of the effect away.", "A direction in square brackets is a lattice vector's.", "The remaining notes are on the crystal's structure and ground state.", "The gap in r²SCAN+rVV10 is typically 20 to 30% too narrow, by our tests."], "caution": "Some of these results are doubtful; see the notes after them.", "values": {"largest_r_pm_per_V": null, "largest_n3r_pm_per_V": null, "largest_n3r_over_the_permittivity_along_the_field_pm_per_V": null}, "structure": {"cell": {"a": 6.699, "b": 9.759, "c": 6.514}, "sites": [["K", "4b", 0, 0.0619, 0.25], ["N", "4a", 0.6783, 0, 0], ["N", "8c", 0.2307, 0.1799, 0.912], ["H", "8c", 0.0818, 0.4968, 0.8783], ["H", "8c", 0.1314, 0.3426, 0.4695], ["H", "8c", 0.2072, 0.2829, 0.9378], ["H", "8c", 0.2438, 0.1649, 0.7574]], "relaxed_in": "r²SCAN+rVV10", "starting_structure": "a calculated one from the Materials Project"}, "ground_state": {"method": "r²SCAN+rVV10", "program": "dft", "energy_above_hull_meV_per_atom": 0, "magnetic_order": "none"}, "notes_on_the_results": {"notes": ["This run failed a check, so its figures are only in these notes, as calculated, and aren't given as values. The polar vibrations' springs are so weak, above all that of the one at 143 cm⁻¹, that an error of 0.06 eV/Å² in the force constants could change the result by more than a quarter. That vibration's kinetic energy is 76% N and 17% H.", "The electrons' response keeps r²SCAN's own gap, which is about 3.1 eV on its k-mesh, though a mesh can miss the band edges. The cell is clamped, as above its acoustic resonances, so the part that a piezoelectric strain adds is left out.", "r in pm/V, with its electrons' and its ions' parts in brackets, and x, y and z along a, b and c: r₅₂ = −0.73 (−0.07, −0.66), r₄₁ = +0.24 (−0.06, +0.30), r₆₃ = −0.08 (−0.06, −0.02), and symmetry gives the rest.", "The largest coefficient for any polarisation of the light and direction of the field is 0.73 pm/V, for light polarised along [101] and a field along b. The clamped permittivity along that field is 9.32.", "Of that coefficient, taken as positive, the electrons give +0.07 pm/V and the ions +0.66. The ions' largest parts come from the vibrations at 143 cm⁻¹ (+0.96 pm/V, with its kinetic energy 76% on N and 17% on H), 251 cm⁻¹ (−0.76 pm/V, with 66% on H and 34% on N) and 91 cm⁻¹ (+0.44 pm/V, with 55% on N, 31% on K and 14% on H). An assumed error of 0.06 eV/Å² in the force constants could change the largest r by about 0.53 pm/V.", "The electrons' refractive index n at low frequency is 1.549 for light polarised along a, 1.652 along b and 1.531 along c. A field E changes the refractive index n by −n³rE/2.", "The product n³r reaches 2.66 pm/V, for about the same light and field as r.", "The ratio of n³r to the clamped permittivity along the field reaches 0.31 pm/V, for light polarised at θ = 46° from z and φ = 32° from x, and a field at θ = 85° from z and φ = 146° from x. There n is 1.554, the clamped permittivity is 5.45, and r is 0.45 pm/V, of which the electrons give +0.01 pm/V and the ions +0.45. The ions' largest parts come from the vibrations at 121 cm⁻¹ (+0.86 pm/V, with its kinetic energy 40% on N, 34% on K and 26% on H) and 181 cm⁻¹ (−0.55 pm/V, with 58% on H and 33% on N). An assumed error of 0.06 eV/Å² in the force constants could change the r in the largest n³r over the permittivity by about 0.84 pm/V."]}, "run_times": {"this_property": ["r²SCAN DFPT Raman tensors and χ⁽²⁾ with their ground state (24 atoms, 3×3×3 k-mesh, 4×4×4 k-mesh for the density and further k-points of its own for the field's response): 29 s on 16 vCPUs (AMD EPYC).", "r²SCAN+rVV10 finite-difference Γ-point phonons with their ground state (24 atoms, 48 k-points): 95 s on 16 vCPUs (AMD EPYC).", "r²SCAN DFPT permittivity and Born charges with their ground state (24 atoms, 48 k-points, further k-points of its own for the field's response): 12 s on 16 vCPUs (AMD EPYC).", "Together these used 36 vCPU-minutes."]}}